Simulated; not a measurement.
{"material": "IrGa on AlN(0001)", "family": "contacts to nitride semiconductors", "design": {"semiconductor": "AlN", "face": "(0001)", "contact": "IrGa"}, "name": "IrGa on AlN(0001)", "semiconductor": "AlN", "semiconductor_face": "(0001)", "contact": "IrGa", "contact_structure": "relaxed from COD 1523837", "contact_space_group": "Pm-3m", "spin": "none, so any magnetic order is left out", "terminating_element": null, "segregated_element": null, "method": "Periodic cells of alternating semiconductor and contact, each with two interfaces and its own orientation of the contact, which takes the strain. The learned potential PET-MAD chose each cell's endings and arrangement. Our DFT code then relaxed all but the semiconductor's middle in r²SCAN (PAW, 480 eV). A barrier joins r²SCAN's Fermi level to the bulk's HSE06 band edges through the electrostatic potential in that middle, with spin–orbit coupling in the valence edge. It is the named face's, and the interface energy is the mean of that face's and the opposite one's. The interface energy is against the bulk semiconductor and the strained contact, whose strain energy is the learned potential's, at the chemical potentials given, which are in the middle of any range that is left free, and against the pure element for any added atoms. That with no reservoir has each cell at the potentials that favour it least, of those that the two crystals allow. A relaxation has settled once its forces are under 0.12 eV/Å and the next step promises under 0.03 eV, or once they are under 0.35 eV/Å and two steps have gained under 0.03 eV.", "check_against_measurements": {"summary": "This method failed its comparison with measurements on such contacts. Against published electron barriers of 13 contacts on GaN and AlN, it was 1.16 eV off (root mean square), though studies of n-type and p-type layers differ by more than that among themselves. Within one study, the difference between two contacts was 1.00 eV off, which is worse than the 0.42 eV of predicting none. AlGaN₂, BN, most compounds and interface energies are unchecked. That comparison came before the search was made to favour stoichiometric faces, and a rerun of most of its cases was still worse than predicting none. The calculated gaps of GaN and AlN are 3.15 and 5.61 eV, against a measured 3.43 (Liu et al., MRS Proceedings) and 6.02 (Physical Review B 82, 075208, 2010). So these values are this method's, and aren't known to be a real contact's.", "properties": {}}, "notes": ["with one cell, the barrier is that of the arrangement found, and another search could give a different one", "on this polar face the barrier is rough, as the potential's slope in the semiconductor's middle is followed in a straight line to the face", "every interface is clean and at 0 K; the search lets the outer 3 to 4 Å of each crystal mix, which for a reactive metal can take up most or all of the contact, as that may be only 11 Å thick", "the search is short and can miss the lowest arrangement, and the barriers have no image lowering or band bending", "the k-mesh is shifted to leave out the zone's centre, so states at a band's very edge aren't sampled; a negative barrier means that the Fermi level lies in the band, and its size is rough", "VASP supplied the band edges' small steps from the k-mesh to the true extrema, and the spin–orbit shift", "in choosing the cells, any more or less N than a stoichiometric face has was priced at whichever end of the semiconductor's range of chemical potentials favours it least", "the search could add or remove outer atoms, so the element that meets the contact needn't be the one that usually ends this face"], "electron_barrier_eV": 2.61, "hole_barrier_eV": 3.0, "hse06_band_gap_eV": 5.61, "interface_energy_J_per_m2": 1.64, "interface_energy_with_no_reservoir_J_per_m2": 1.93, "values_are": "means over the cells", "cells_without_a_result": 0, "barrier_standard_error_eV": 0.27, "barrier_standard_error_is": "from the 0.27 eV by which such a contact's cells usually scatter", "chemical_potentials_against_the_elements_eV": {"Al": -1.63, "N": -1.63, "Ir": -0.43, "Ga": -0.43}, "cells": [{"contact_face": "(111)", "contact_strains_percent": [-4.0, -4.0], "area_angstrom2": 58.5, "formula": "Al63Ga31Ir26N63", "electron_barrier_eV": 2.61, "hole_barrier_eV": 3.0, "interface_energy_J_per_m2": 1.64, "rough_electron_barrier_at_the_opposite_face_eV": 2.65, "k_mesh": [4, 4, 1], "largest_force_eV_per_angstrom": 0.067, "relaxation_settled": true, "thickest_mixed_layer_angstrom": 0.0, "contact_atoms": 57, "contact_atoms_over_3.6_angstrom_from_the_semiconductors": 42, "structure_from_the_learned_potential": {"lattice_angstrom": [[-1.553, 8.069, 0.0], [-6.212, -5.38, 0.0], [1.42, 1.003, 37.011]], "species": ["Ir", "Ir", "Ir", "Ir", "Ga", "Ga", "Ga", "Ga", "Ir", "Ir", "Ir", "Ir", "Ga", "Ga", "Ga", "Ga", "Ga", "Ga", "N", "N", "N", "N", "N", "N", "N", "Al", "Al", "Al", "Al", "Al", "Al", "Al", "N", "N", "N", "N", "N", "N", "N", "Al", "Al", "Al", "Al", "Al", "Al", "Al", "N", "N", "N", "N", "N", "N", "N", "Al", "Al", "Al", "Al", "Al", "Al", "Al", "N", "N", "N", "N", "N", "N", "N", "Al", "Al", "Al", "Al", "Al", "Al", "Al", "N", "N", "N", "N", "N", "N", "N", "Al", "Al", "Al", "Al", "Al", "Al", "Al", "N", "N", "N", "N", "N", "N", "N", "Al", "Al", "Al", "Al", "Al", "Al", "Al", "N", "N", "N", "N", "N", "N", "N", "Al", "Al", "Al", "Al", "Al", "Al", "Al", "N", "N", "N", "N", "N", "N", "N", "Al", "Al", "Al", "Al", "Al", "Al", "Al", "N", "N", "N", "N", "N", "N", "N", "Al", "Al", "Al", "Al", "Al", "Al", "Al", "Ir", "Ir", "Ir", "Ga", "Ga", "Ga", "Ga", "Ga", "Ir", "Ir", "Ir", "Ga", "Ga", "Ga", "Ga", "Ir", "Ir", "Ir", "Ir", "Ga", "Ga", "Ga", "Ga", "Ir", "Ir", "Ir", "Ir", "Ga", "Ga", "Ga", "Ga", "Ir", "Ir", "Ir", "Ir", "Ga", "Ga", "Ga", "Ga"], "cartesian_positions_angstrom": [[-4.448, -1.901, -15.602], [-5.26, 2.165, -15.604], [-1.353, 0.801, -15.477], [-2.134, 4.814, -15.425], [-3.903, 0.331, -14.589], [-0.487, 3.197, -14.474], [-1.224, 6.915, -14.471], [-4.498, 4.404, -14.462], [-5.295, -4.158, -13.689], [-2.238, -1.346, -13.648], [-3.012, 2.509, -13.641], [-6.568, -0.175, -12.523], [-4.427, -2.277, -12.29], [-5.04, 2.714, -12.249], [-2.832, 4.994, -12.183], [-3.011, 0.41, -12.146], [-1.744, 7.699, -12.136], [-1.127, 2.77, -12.08], [-6.219, -0.006, -10.34], [-4.615, -2.643, -10.296], [-4.72, 2.698, -10.284], [-3.099, 5.315, -10.23], [-3.11, 0.067, -10.248], [-1.596, 8.024, -10.229], [-1.49, 2.668, -10.185], [-4.676, -0.861, -9.701], [-6.233, 1.751, -9.68], [-6.151, -3.61, -9.657], [-1.512, 4.484, -9.644], [-4.671, 4.481, -9.662], [-3.118, 1.847, -9.651], [-1.593, -0.932, -9.648], [-4.662, -0.886, -7.8], [-6.214, 1.78, -7.788], [-6.188, -3.599, -7.776], [-3.112, 1.812, -7.774], [-4.664, 4.479, -7.777], [-1.541, 4.484, -7.762], [-1.571, -0.906, -7.772], [-3.115, 0.008, -7.173], [-1.54, 2.687, -7.174], [-1.555, 8.057, -7.173], [-4.653, -2.68, -7.17], [-3.107, 5.369, -7.166], [-4.671, 2.691, -7.165], [-6.208, -0.002, -7.157], [-4.658, -2.686, -5.28], [-6.209, -0.001, -5.272], [-3.108, 0.002, -5.282], [-4.663, 2.689, -5.277], [-0.001, -0.004, -5.282], [-1.55, 2.686, -5.282], [-3.106, 5.376, -5.277], [-6.21, -3.589, -4.678], [-1.553, 4.48, -4.677], [-4.657, -0.896, -4.672], [-6.214, 1.792, -4.673], [-1.555, -0.898, -4.678], [-3.106, 1.794, -4.678], [-4.66, 4.483, -4.675], [-6.212, -3.586, -2.781], [-1.553, 4.483, -2.781], [-4.659, -0.897, -2.781], [-6.212, 1.793, -2.781], [-1.553, -0.897, -2.781], [-3.106, 1.793, -2.781], [-4.659, 4.483, -2.781], [-4.659, -2.69, -2.193], [-6.212, 0.0, -2.193], [-3.106, 0.0, -2.193], [-4.659, 2.69, -2.193], [0.0, 0.0, -2.193], [-1.553, 2.69, -2.193], [-3.106, 5.38, -2.193], [-4.659, -2.69, -0.294], [-6.212, 0.0, -0.294], [-3.106, 0.0, -0.294], [-4.659, 2.69, -0.294], [0.0, 0.0, -0.294], [-1.553, 2.69, -0.294], [-3.106, 5.38, -0.294], [-6.212, -3.586, 0.294], [-1.553, 4.483, 0.294], [-4.659, -0.897, 0.294], [-6.212, 1.793, 0.294], [-1.553, -0.897, 0.294], [-3.106, 1.793, 0.294], [-4.659, 4.483, 0.294], [-6.212, -3.586, 2.193], [-1.553, 4.483, 2.193], [-4.659, -0.897, 2.193], [-6.212, 1.793, 2.193], [-1.553, -0.897, 2.193], [-3.106, 1.793, 2.193], [-4.659, 4.483, 2.193], [-4.659, -2.69, 2.781], [-6.212, 0.0, 2.781], [-3.106, 0.0, 2.781], [-4.659, 2.69, 2.781], [0.0, 0.0, 2.781], [-1.553, 2.69, 2.781], [-3.106, 5.38, 2.781], [-4.672, -2.688, 4.689], [-6.211, 0.002, 4.69], [-3.106, 0.0, 4.687], [-4.659, 2.687, 4.684], [0.007, 0.01, 4.686], [-1.548, 2.677, 4.689], [-3.106, 5.381, 4.696], [-6.213, -3.588, 5.295], [-1.546, 4.467, 5.25], [-4.657, -0.896, 5.264], [-6.215, 1.798, 5.269], [-1.543, -0.881, 5.254], [-3.108, 1.794, 5.267], [-4.675, 4.481, 5.245], [-4.688, 4.487, 7.145], [-1.546, 4.45, 7.154], [-1.526, -0.871, 7.158], [-3.115, 1.797, 7.179], [-4.651, -0.892, 7.179], [-6.216, 1.798, 7.182], [-6.21, -3.587, 7.254], [-3.111, 5.379, 7.616], [-6.221, -0.002, 7.722], [-4.666, 2.703, 7.748], [-3.088, 0.002, 7.74], [-4.647, -2.667, 7.77], [-1.58, 2.674, 7.787], [-7.746, 2.678, 7.812], [-3.122, 5.374, 9.471], [-6.271, -0.008, 9.615], [-4.667, 2.736, 9.653], [-3.048, -0.018, 9.642], [-4.638, -2.641, 9.726], [-1.612, 2.647, 9.772], [-7.725, 2.67, 9.829], [-1.636, 4.514, 10.166], [-4.596, 4.518, 10.257], [-1.54, -0.995, 10.235], [-6.2, -3.562, 10.253], [-4.678, -0.735, 10.292], [-3.224, 1.722, 10.348], [-6.103, 1.726, 10.369], [-4.698, -2.438, 12.067], [-3.082, 5.322, 12.289], [-4.652, 0.854, 12.509], [-1.11, 3.591, 12.682], [-3.94, 3.106, 12.978], [-2.737, -0.683, 12.942], [-7.078, 0.839, 13.059], [-6.153, -4.001, 13.279], [-2.207, 1.434, 14.244], [-5.469, -1.312, 14.392], [-6.089, 2.72, 14.464], [-3.448, -2.97, 14.514], [-4.533, 0.862, 15.123], [-0.745, -0.538, 15.117], [-1.566, 3.7, 15.241], [-6.138, -3.58, 16.097], [-3.016, -0.928, 16.094], [-6.9, 0.483, 16.182], [-3.83, 3.168, 16.122], [-5.339, -1.362, 16.955], [-2.254, 1.354, 16.908], [-6.138, 2.741, 17.012], [-3.04, 5.384, 16.904], [-0.701, -0.427, 17.916], [-3.811, -3.117, 17.938], [-1.463, 3.587, 17.923], [-4.575, 0.899, 17.968], [-6.142, -3.578, 18.831], [-3.019, -0.889, 18.795], [-6.915, 0.459, 18.81], [-3.799, 3.155, 18.786], [-2.996, 5.394, 19.673], [-6.148, 2.691, 19.719], [-2.252, 1.36, 19.699], [-5.375, -1.328, 19.722], [-0.68, -0.425, 20.683], [-3.847, -3.126, 20.642], [-1.468, 3.582, 20.694], [-4.606, 0.902, 20.673]]}, "structure_relaxed_in_r2scan": {"lattice_angstrom": [[-1.553, 8.069, 0.0], [-6.212, -5.38, 0.0], [1.324, 0.959, 37.037]], "species": ["Ir", "Ir", "Ir", "Ir", "Ga", "Ga", "Ga", "Ga", "Ir", "Ir", "Ir", "Ir", "Ga", "Ga", "Ga", "Ga", "Ga", "Ga", "N", "N", "N", "N", "N", "N", "N", "Al", "Al", "Al", "Al", "Al", "Al", "Al", "N", "N", "N", "N", "N", "N", "N", "Al", "Al", "Al", "Al", "Al", "Al", "Al", "N", "N", "N", "N", "N", "N", "N", "Al", "Al", "Al", "Al", "Al", "Al", "Al", "N", "N", "N", "N", "N", "N", "N", "Al", "Al", "Al", "Al", "Al", "Al", "Al", "N", "N", "N", "N", "N", "N", "N", "Al", "Al", "Al", "Al", "Al", "Al", "Al", "N", "N", "N", "N", "N", "N", "N", "Al", "Al", "Al", "Al", "Al", "Al", "Al", "N", "N", "N", "N", "N", "N", "N", "Al", "Al", "Al", "Al", "Al", "Al", "Al", "N", "N", "N", "N", "N", "N", "N", "Al", "Al", "Al", "Al", "Al", "Al", "Al", "N", "N", "N", "N", "N", "N", "N", "Al", "Al", "Al", "Al", "Al", "Al", "Al", "Ir", "Ir", "Ir", "Ga", "Ga", "Ga", "Ga", "Ga", "Ir", "Ir", "Ir", "Ga", "Ga", "Ga", "Ga", "Ir", "Ir", "Ir", "Ir", "Ga", "Ga", "Ga", "Ga", "Ir", "Ir", "Ir", "Ir", "Ga", "Ga", "Ga", "Ga", "Ir", "Ir", "Ir", "Ir", "Ga", "Ga", "Ga", "Ga"], "cartesian_positions_angstrom": [[-4.403, -1.874, -15.596], [-5.205, 2.222, -15.593], [-1.331, 0.851, -15.451], [-2.116, 4.85, -15.36], [-3.856, 0.375, -14.597], [-0.46, 3.234, -14.478], [-1.197, 6.971, -14.491], [-4.508, 4.429, -14.453], [-5.313, -4.113, -13.611], [-2.238, -1.332, -13.611], [-3.01, 2.563, -13.567], [-6.613, -0.153, -12.507], [-4.438, -2.23, -12.275], [-5.041, 2.758, -12.215], [-2.858, 4.976, -12.178], [-2.965, 0.442, -12.14], [-1.7, 7.662, -12.124], [-1.093, 2.774, -12.068], [-6.225, -0.001, -10.31], [-4.615, -2.632, -10.263], [-4.724, 2.701, -10.248], [-3.102, 5.311, -10.207], [-3.11, 0.073, -10.232], [-1.595, 8.021, -10.203], [-1.484, 2.669, -10.163], [-4.676, -0.851, -9.697], [-6.236, 1.752, -9.668], [-6.148, -3.61, -9.656], [-1.514, 4.484, -9.648], [-4.674, 4.489, -9.653], [-3.114, 1.852, -9.654], [-1.596, -0.934, -9.656], [-4.664, -0.881, -7.778], [-6.216, 1.779, -7.762], [-6.187, -3.6, -7.757], [-3.111, 1.814, -7.758], [-4.666, 4.48, -7.753], [-1.54, 4.485, -7.745], [-1.573, -0.906, -7.758], [-3.114, 0.011, -7.177], [-1.538, 2.687, -7.18], [-1.557, 8.056, -7.176], [-4.653, -2.678, -7.172], [-3.107, 5.37, -7.17], [-4.671, 2.691, -7.166], [-6.208, -0.001, -7.156], [-4.658, -2.684, -5.27], [-6.21, -0.0, -5.261], [-3.108, 0.003, -5.274], [-4.663, 2.689, -5.267], [-0.002, -0.004, -5.273], [-1.55, 2.687, -5.275], [-3.106, 5.377, -5.269], [-6.21, -3.588, -4.684], [-1.553, 4.48, -4.682], [-4.657, -0.894, -4.677], [-6.214, 1.793, -4.678], [-1.555, -0.898, -4.683], [-3.106, 1.795, -4.683], [-4.66, 4.484, -4.681], [-6.212, -3.586, -2.781], [-1.553, 4.483, -2.781], [-4.659, -0.897, -2.781], [-6.212, 1.793, -2.781], [-1.553, -0.897, -2.781], [-3.106, 1.793, -2.781], [-4.659, 4.483, -2.781], [-4.659, -2.69, -2.193], [-6.212, 0.0, -2.193], [-3.106, 0.0, -2.193], [-4.659, 2.69, -2.193], [0.0, 0.0, -2.193], [-1.553, 2.69, -2.193], [-3.106, 5.38, -2.193], [-4.659, -2.69, -0.294], [-6.212, 0.0, -0.294], [-3.106, 0.0, -0.294], [-4.659, 2.69, -0.294], [0.0, 0.0, -0.294], [-1.553, 2.69, -0.294], [-3.106, 5.38, -0.294], [-6.212, -3.586, 0.294], [-1.553, 4.483, 0.294], [-4.659, -0.897, 0.294], [-6.212, 1.793, 0.294], [-1.553, -0.897, 0.294], [-3.106, 1.793, 0.294], [-4.659, 4.483, 0.294], [-6.212, -3.586, 2.193], [-1.553, 4.483, 2.193], [-4.659, -0.897, 2.193], [-6.212, 1.793, 2.193], [-1.553, -0.897, 2.193], [-3.106, 1.793, 2.193], [-4.659, 4.483, 2.193], [-4.659, -2.69, 2.781], [-6.212, 0.0, 2.781], [-3.106, 0.0, 2.781], [-4.659, 2.69, 2.781], [0.0, 0.0, 2.781], [-1.553, 2.69, 2.781], [-3.106, 5.38, 2.781], [-4.67, -2.69, 4.679], [-6.208, -0.001, 4.685], [-3.102, -0.003, 4.678], [-4.657, 2.686, 4.678], [0.009, 0.01, 4.679], [-1.547, 2.674, 4.68], [-3.102, 5.379, 4.686], [-6.209, -3.589, 5.305], [-1.545, 4.462, 5.257], [-4.65, -0.901, 5.273], [-6.213, 1.796, 5.273], [-1.54, -0.883, 5.262], [-3.104, 1.789, 5.273], [-4.672, 4.482, 5.251], [-4.684, 4.489, 7.136], [-1.548, 4.44, 7.148], [-1.523, -0.876, 7.155], [-3.109, 1.786, 7.171], [-4.642, -0.9, 7.175], [-6.212, 1.795, 7.173], [-6.205, -3.589, 7.242], [-3.108, 5.376, 7.639], [-6.216, -0.012, 7.722], [-4.656, 2.703, 7.748], [-3.083, -0.005, 7.77], [-4.644, -2.674, 7.799], [-1.576, 2.66, 7.816], [-7.743, 2.678, 7.83], [-3.116, 5.367, 9.477], [-6.26, -0.019, 9.586], [-4.652, 2.742, 9.626], [-3.045, -0.023, 9.662], [-4.634, -2.644, 9.74], [-1.612, 2.631, 9.77], [-7.723, 2.676, 9.803], [-1.629, 4.486, 10.159], [-4.578, 4.505, 10.28], [-1.53, -1.002, 10.265], [-6.202, -3.564, 10.305], [-4.673, -0.732, 10.327], [-3.239, 1.723, 10.384], [-6.086, 1.731, 10.316], [-4.635, -2.493, 12.064], [-3.028, 5.394, 12.331], [-4.767, 0.905, 12.517], [-0.52, 4.4, 12.515], [-3.745, 3.089, 13.006], [-2.852, -0.674, 12.993], [-7.276, 1.492, 12.766], [-6.326, -3.668, 13.445], [-2.346, 1.367, 14.397], [-5.408, -1.375, 14.51], [-6.162, 2.843, 14.434], [-3.369, -2.969, 14.531], [-4.697, 0.914, 15.155], [-0.768, -0.526, 15.15], [-1.648, 3.762, 15.01], [-6.227, -3.572, 16.152], [-3.059, -0.922, 16.141], [-6.967, 0.456, 16.223], [-3.869, 3.202, 16.131], [-5.394, -1.373, 17.029], [-2.321, 1.37, 16.965], [-6.189, 2.754, 16.987], [-3.102, 5.387, 16.923], [-0.746, -0.434, 17.951], [-3.872, -3.125, 18.01], [-1.527, 3.598, 17.952], [-4.626, 0.916, 17.959], [-6.202, -3.577, 18.861], [-3.072, -0.889, 18.812], [-6.971, 0.464, 18.833], [-3.857, 3.162, 18.818], [-3.044, 5.397, 19.726], [-6.209, 2.672, 19.77], [-2.308, 1.353, 19.713], [-5.438, -1.307, 19.759], [-0.739, -0.426, 20.715], [-3.907, -3.133, 20.684], [-1.528, 3.586, 20.716], [-4.659, 0.908, 20.721]]}}], "notes_on_the_results": {"notes": ["the search could add or remove atoms at the chemical potentials given, as if from a reservoir, and the interface energy includes what that gained; had the two crystals been their only source, with pure elements left over, the same cells would give 1.93 J/m², or less if those elements reacted in turn"]}, "run_times": ["structure search with the learned potential PET-MAD (183 atoms): 1,167 s on 16 vCPUs (AMD EPYC).", "r²SCAN relaxation in our DFT code (183 atoms): 303 s on 16 vCPUs (AMD EPYC).", "r²SCAN single point in our DFT code (183 atoms): 469 s on 16 vCPUs (AMD EPYC)."]}